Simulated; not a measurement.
{"formula": "Bi12TiO20", "space_group": "I23", "property": "point defect", "of": {"defect": "Sn on Bi's site"}, "method": {"name": "HSE06 supercell at one k-point, with the atoms held where r²SCAN left them after a search in PBEsol, and corrected for its size", "program": "VASP 6.6.1, with our DFT code for the band gap and the permittivities, and pydefect 0.10.1 for the correction", "known_error": "Twenty donors' levels were 0.13 eV from measured ones on average, but the eight deeper than 0.1 eV were 0.3 off and the worst 1.2."}, "notes": ["Charges from +1 to −1 were calculated, in a supercell of 66 atoms whose images lie 10.2 Å apart. There, at one mean-value k-point, away from Γ, VASP relaxed ten defect structures with PBEsol, and then, with r²SCAN, the best at each charge that the defect held. A relaxation stops, often at its first step in the second functional, once it is predicted to gain under 4 meV more in the first or 8 meV in the second, and that gain is counted. One that runs out of steps may have up to 50 meV left. The size correction (after Kumagai and Oba) uses a static permittivity of 42.", "Only the nearest neighbours are listed, so longer bonds may be left out.", "In such a compound of Bi and Ti, HSE06's gap may be too wide as well as too narrow, and the levels' depths err with it.", "The remaining notes are on the crystal's structure and ground state.", "With spin–orbit coupling a gap in r²SCAN is usually too narrow, so it needn't be nearer the real one than the gap without."], "caution": "The crystal's structure or ground state is in some doubt; see the notes after the results.", "structure": {"cell": {"a": 10.216}, "sites": [["Bi", "24f", 0.0159, 0.1769, 0.3189], ["Ti", "2a", 0, 0, 0], ["O", "8c", 0.1932, 0.1932, 0.1932], ["O", "8c", 0.3967, 0.3967, 0.3967], ["O", "24f", 0.0125, 0.3667, 0.7479]], "relaxed_in": "r²SCAN", "starting_structure": "a calculated one from the Materials Project"}, "values": {"host_band_gap_eV": 3.53, "stable_charges": [1, -1], "transition_levels": [{"charges": "+1/-1", "above_valence_band_eV": 2.15, "below_conduction_band_eV": 1.38}]}, "ground_state": {"method": "r²SCAN", "program": "our DFT code", "energy_above_hull_meV_per_atom": 0, "magnetic_order": "none"}, "notes_on_the_results": {"notes": ["VASP then ran HSE06 on three of the defect's structures and on the perfect cell, with the atoms held. Those are the states that were stable in r²SCAN or might become so, and the hybrid hasn't tested any other charge. The valence-band top is the perfect cell's highest level, moved by r²SCAN's step from its k-point to the true top, and the gap of 3.5 eV is HSE06's by our DFT code. These values leave out spin–orbit coupling, which narrows the ground state's gap by 0.29 eV.", "As the Fermi level rises through the gap, the defect's charge goes from +1 to −1. (+1/−1) lies 2.15 eV above the valence-band top and 1.38 eV below the conduction-band bottom. It takes more than one electron at once (negative U), and there the charge 0 lies 0.40 eV higher.", "Counting from the valence-band top, the study from r²SCAN's energies, in the same gap, has (+1/−1) at 2.09 eV.", "At a charge of −1, it has 3 O at 2.08 to 2.19 Å, where Bi had 3 O at 2.08 to 2.23 Å. At a charge of +1, it has 5 O at 1.97 to 2.15 Å, where Bi had 3 O at 2.08 to 2.23 Å, and lies 0.3 Å off the site, and one O atom has moved 0.9 Å towards the defect's site.", "The remaining notes are on the crystal's structure and ground state.", "The ground state's band edges weren't searched for again with spin–orbit coupling, so its gap with that may be too wide.", "Without spin–orbit coupling, a wide gap in r²SCAN of an oxide of Bi is typically within about 10% of the measured edge of absorption."]}, "run_times": {"this_property": ["Our DFT code, r²SCAN single point (33 atoms, 5×5×5 k-mesh): 18 s on 16 vCPUs (AMD EPYC).", "Our DFT code, HSE06 single point with band energies (33 atoms, 3×3×3 k-mesh, bands at 2 k-points): 2.4 min on 16 vCPUs (AMD EPYC).", "Our DFT code, r²SCAN single point with band energies (33 atoms, 32 k-points, bands at 4 k-points): 29 s on 4 vCPUs (AMD EPYC).", "Our DFT code, r²SCAN DFPT Γ-point phonons, permittivity and Born charges with their ground state (33 atoms, 3×3×3 k-mesh, further k-points of its own for the field's response): 3.2 min on 16 vCPUs (AMD EPYC).", "pydefect, finite-size charge corrections, 11 runs: 2 to 3 s each on 4 vCPUs (AMD EPYC), summing to 24 s.", "Its runs, timed or not, include those on the perfect crystal, and the semilocal search for the defect's structures."]}}